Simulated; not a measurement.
{"formula": "Cs3Pb2I3Br4", "space_group": "Immm", "property": "Bader charges", "method": {"name": "r²SCAN+rVV10, with Bader's analysis of the density", "program": "our DFT code", "known_error": "In our tests on over 100 crystals, our DFT code's and VASP's mean charges of an element differed by 0.01 e in the median, and by about 0.3 e at most, in perchlorates, where our DFT code's match a calculation with all the electrons."}, "notes": ["A Bader charge is not an oxidation state: in a salt it's usually smaller, and in an alloy it also counts how the atoms share the space.", "Our own script averages the atoms' charges, and gives any maximum of the density on a bond between two like atoms of a non-metal or metalloid to those atoms.", "The values leave out spin–orbit coupling.", "The remaining notes are on the crystal's structure and ground state.", "Without spin–orbit coupling, the gap in r²SCAN+rVV10 of a halide of Tl or Pb is typically about 10% too narrow.", "With spin–orbit coupling a gap in r²SCAN+rVV10 is usually too narrow, so it needn't be nearer the real one than the gap without."], "structure": {"cell": {"a": 5.888, "b": 6.234, "c": 30.391}, "sites": [["Cs", "2a", 0, 0, 0], ["Cs", "4i", 0, 0, 0.1817], ["Pb", "4i", 0, 0, 0.3931], ["I", "2c", 0.5, 0.5, 0], ["I", "4j", 0.5, 0, 0.0957], ["Br", "4i", 0, 0, 0.2973], ["Br", "4j", 0.5, 0, 0.3939]], "relaxed_in": "r²SCAN+rVV10", "starting_structure": "a calculated one from the Alexandria database"}, "values": {"mean_charges_e": {"Cs": 0.87, "Pb": 1.09, "I": -0.64, "Br": -0.72}, "mean_basin_volumes_Å3": {"Cs": 43.9, "Pb": 24.6, "I": 53.1, "Br": 46.2}}, "ground_state": {"method": "r²SCAN+rVV10", "program": "our DFT code", "energy_above_hull_meV_per_atom": 54, "magnetic_order": "none"}, "notes_on_the_results": {"notes": ["The basins leave out 6% of the cell, where the density is under 0.001 electrons per bohr³."]}, "run_times": {"this_property": ["Our DFT code, r²SCAN+rVV10 single point with Bader charges (12 atoms, 80 k-points): 77 s on 4 vCPUs (Intel Xeon)."]}}